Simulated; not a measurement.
{"formula": "Ca3CrN3", "space_group": "Cmcm", "property": "electric field gradients and quadrupole couplings", "method": {"name": "r²SCAN", "program": "dft", "known_error": "In our tests on 74 crystals, none a known magnet or with a U, 83 quadrupole couplings lay typically 10% from the measured ones, but small ones can be far off, and in four salts with nearly degenerate d orbitals Fe's Mössbauer splittings were mostly 1.6 to 3 times too large."}, "notes": ["The gradients are for atoms at rest. Vzz is the tensor's principal value of largest size. A coupling is the size of eQVzz/h, for the isotope's tabulated quadrupole moment Q (Stone, IAEA, INDC(NDS)-0833, 2021). A site's number counts its element's sites in the structure's order.", "The gradients are those of the magnetic state, whose order, uneven filling of the orbitals or slight distortion can give a site a gradient or an asymmetry that the structure's symmetry forbids. Where it makes a site's atoms differ, the largest is given. An NQR line leaves out the hyperfine field of that order, which would split it.", "The remaining notes are on the crystal's structure and ground state.", "r²SCAN can choose the wrong magnetic order, or give one to a crystal that really has none."], "caution": "Some of these results are doubtful; see the notes after them.", "structure": {"cell": {"a": 8.437, "b": 10.199, "c": 5.018}, "sites": [["Ca", "4c", 0, 0.1078, 0.25], ["Ca", "8g", 0.2157, 0.3828, 0.25], ["Cr", "4c", 0, 0.6951, 0.25], ["N", "4c", 0, 0.875, 0.25], ["N", "8g", 0.1914, 0.628, 0.25]], "relaxed_in": "r²SCAN", "starting_structure": "a measured one from the Crystallography Open Database"}, "values": {"sites": {"Ca1": {"Vzz_1e21_V_per_m2": -3.38, "asymmetry": 0.11, "isotope": "43Ca", "quadrupole_coupling_size_MHz": 3.34, "highest_NQR_line_MHz": 0.714}, "Ca2": {"Vzz_1e21_V_per_m2": 1.77, "asymmetry": 0.91, "isotope": "43Ca", "quadrupole_coupling_size_MHz": 1.75, "highest_NQR_line_MHz": 0.341}, "Cr": {"Vzz_1e21_V_per_m2": 7.0, "asymmetry": 0.09, "isotope": "53Cr", "quadrupole_coupling_size_MHz": 25.4, "highest_NQR_line_MHz": 12.7}, "N1": {"Vzz_1e21_V_per_m2": 0.85, "asymmetry": 0.2, "Vzz_axis": "along c", "isotope": "14N", "quadrupole_coupling_size_MHz": 0.418, "highest_NQR_line_MHz": 0.334}, "N2": {"Vzz_1e21_V_per_m2": -2.77, "asymmetry": 0.62, "Vzz_axis": "at 18° to its shortest bond (to Cr)", "isotope": "14N", "quadrupole_coupling_size_MHz": 1.37, "highest_NQR_line_MHz": 1.24}}}, "ground_state": {"method": "r²SCAN", "program": "dft", "energy_above_hull_meV_per_atom": 0, "magnetic_order": "antiferromagnetic"}, "notes_on_the_results": {"notes": ["By Löwdin's projections, N1's p orbital along the axis of Vzz holds 1.43 electrons, and the two across it 1.42 each on average; N2's p orbital along the axis of Vzz holds 1.44 electrons, and the two across it 1.39 each on average. These counts move charge from anions to cations, so they compare only between sites with like neighbours, and to about 0.03 electron. So small an imbalance says little about the gradient.", "Where the asymmetry is near 1, Vzz's sign and axis say little.", "The remaining notes are on the crystal's structure and ground state.", "An estimate puts this formula's other structure higher. It rests on a stored DFT result in the DFT code's r²SCAN+rVV10, shifted by a fit to the scale of the DFT code's r²SCAN. Only the shift depends on a structure that a learned potential relaxed.", "Without a U, the gap in r²SCAN of a compound with moments on an open d shell can be several times too narrow."]}, "run_times": {"this_property": ["r²SCAN single point with electric field gradients (14 atoms, 192 k-points, spin-polarised): 23 s on 16 vCPUs (AMD EPYC).", "r²SCAN single point (14 atoms, 192 k-points, spin-polarised): 56 s on 16 vCPUs (Intel Xeon).", "Together these used 21 vCPU-minutes."]}}